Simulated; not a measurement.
{"formula": "Na4BrCl3", "space_group": "Pm-3m", "property": "effective masses", "method": {"name": "r²SCAN without spin–orbit coupling or phonons, as the bare bands' conductivity masses, averaged over each edge's carriers at 300 K", "program": "The DFT code and BoltzTraP2 26.3.1", "known_error": "In our tests against HSE06 with spin–orbit coupling, r²SCAN's mean masses were 8% off for the electrons of 12 semiconductors and 13% off for the holes of nine, which were mostly too light."}, "notes": ["The distance to the next band is the least at one k-point, among the states within 0.1 eV of the edge.", "Spin–orbit coupling splits a degenerate valence top, and in our tests on nine cubic crystals made the holes' density-of-states mass 1.8 times lighter.", "The remaining notes are on the crystal's structure and ground state.", "The gap of a halide in r²SCAN is typically 25 to 35% too narrow, by our tests."], "values": {"electron_mass_mₑ": 0.39, "electron_density_of_states_mass_mₑ": 0.39, "effective_density_of_conduction_states_at_300_K_per_cm3": 6e+18, "conduction_bottom_at": "Γ", "distance_to_the_next_conduction_band_eV": 2.2, "hole_mass_mₑ": 2.9, "hole_density_of_states_mass_mₑ": 6.9, "effective_density_of_valence_states_at_300_K_per_cm3": 4.5e+20, "valence_top_at": "Γ", "distance_to_the_next_valence_band_eV": 0.0}, "structure": {"cell": {"a": 5.702}, "sites": [["Na", "1a", 0, 0, 0], ["Na", "3c", 0, 0.5, 0.5], ["Br", "1b", 0.5, 0.5, 0.5], ["Cl", "3d", 0.5, 0, 0]], "relaxed_in": "r²SCAN", "starting_structure": "a calculated one from the Alexandria database"}, "ground_state": {"method": "r²SCAN", "program": "dft", "energy_above_hull_meV_per_atom": 10, "magnetic_order": "none"}, "notes_on_the_results": {"notes": ["Three bands meet at the valence top, to within 5 meV."]}, "run_times": {"this_property": ["r²SCAN single point with band energies, 4 runs (8 atoms, 54 k-points): from 6 s (bands at 14 k-points) to 11 s (bands at 128 k-points) on 4 vCPUs (Intel Xeon), summing to 34 s.", "r²SCAN single point with band energies, 2 runs (8 atoms, 54 k-points, bands at 320 k-points): 11 to 14 s each on 16 vCPUs (Intel Xeon).", "BoltzTraP2, band interpolation and Boltzmann transport (8 atoms, 9 bands, 233 irreducible k-points): 9 s on 4 vCPUs (Intel Xeon).", "Together these used 9.5 vCPU-minutes."]}}